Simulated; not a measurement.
{"formula": "Ba6Sn7S20", "space_group": "C2/c", "property": "band gap under pressure", "method": {"name": "r²SCAN+rVV10, from cells of slightly less and more volume with the shape and atoms relaxed, at 0 K", "program": "dft", "known_error": "In our tests of r²SCAN on nine mostly stiff crystals without moments, the gap's dE/d ln V was on average 1.0 eV from the measured one and its dE/dP 7 meV per GPa, though a soft crystal's error per GPa can be many times that."}, "notes": ["The slopes leave out spin–orbit coupling, which can change them.", "The remaining notes are on the crystal's structure and ground state.", "The gap in r²SCAN+rVV10 is typically 20 to 30% too narrow, by our tests."], "values": {"gap_slope_with_pressure_meV_per_GPa": null, "gap_slope_with_log_volume_eV": null, "least_direct_gap_slope_with_log_volume_eV": -1.93, "hydrostatic_bulk_modulus_GPa": 35.3}, "structure": {"cell": {"a": 24.554, "b": 6.366, "c": 23.123, "beta": 89.57}, "sites": [["Ba", "8f", 0.0366, 0.2407, 0.4241], ["Ba", "8f", 0.1557, 0.1991, 0.2005], ["Ba", "8f", 0.236, 0.1833, 0.3983], ["Sn", "4e", 0, 0.6539, 0.25], ["Sn", "8f", 0.088, 0.3975, 0.5978], ["Sn", "8f", 0.1427, 0.2636, 0.823], ["Sn", "8f", 0.1737, 0.298, 0.9989], ["S", "8f", 0.0081, 0.2567, 0.5573], ["S", "8f", 0.0344, 0.406, 0.1819], ["S", "8f", 0.0623, 0.0779, 0.7866], ["S", "8f", 0.0981, 0.2262, 0.0709], ["S", "8f", 0.1292, 0.1075, 0.9209], ["S", "8f", 0.1341, 0.3714, 0.3302], ["S", "8f", 0.1538, 0.2914, 0.6669], ["S", "8f", 0.1587, 0.3294, 0.506], ["S", "8f", 0.222, 0.1011, 0.7857], ["S", "8f", 0.2395, 0.1723, 0.07]], "relaxed_in": "r²SCAN+rVV10", "starting_structure": "a measured one from the Crystallography Open Database"}, "ground_state": {"method": "r²SCAN+rVV10", "program": "dft", "energy_above_hull_meV_per_atom": 18, "band_gap_eV": 1.94, "band_gap_with_spin_orbit_eV": 1.94, "magnetic_order": "none"}, "notes_on_the_results": {"notes": ["With 2% less and more volume (steps of 0.02 in ln V), and the shape and atoms relaxed, the pressure changes by +0.74 and −0.68 GPa, which is a bulk modulus of 35.3 GPa. Each 1% of volume changes a by 0.21%, b by 0.38% and c by 0.41%, and the angles too.", "The r²SCAN+rVV10 gap changes by +21 meV when squeezed and by −39 meV when stretched. Those make no single slope, as the bottom of the conduction bands moves to another k-point when squeezed. The squeezed side alone gives a dE/d ln V of −1.03 eV and the stretched side −1.93, and neither counts as a result.", "The least direct gap changes by +38 meV when squeezed and by −39 meV when stretched, so its dE/d ln V is −1.93 eV and its dE/dP is 54.5 meV per GPa."]}, "run_times": {"this_property": ["r²SCAN+rVV10 relaxation in a fixed cell, 9 runs (66 atoms, 24 k-points): from 66 s (3 steps) to 2.2 min (7 steps) on 16 vCPUs (AMD EPYC), summing to 16 min.", "r²SCAN+rVV10 single point with band energies, 3 runs (66 atoms, 12 k-points, bands at 23 k-points): 44 to 54 s each on 16 vCPUs (AMD EPYC), summing to 2.5 min.", "Together these used 4.8 vCPU-hours."]}}